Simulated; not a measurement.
{"formula": "TlCr3S5", "space_group": "C2/m", "property": "band gap and magnetic moments under pressure", "method": {"name": "r²SCAN, from cells of slightly less and more volume with the shape and atoms relaxed, at 0 K", "program": "dft", "known_error": "In our tests of r²SCAN on nine mostly stiff crystals without moments, the gap's dE/d ln V was on average 1.0 eV from the measured one and its dE/dP 7 meV per GPa, though a soft crystal's error per GPa can be many times that, and those tests say nothing of a magnet's slopes."}, "notes": ["The slopes leave out spin–orbit coupling, which can change them.", "The remaining notes are on the crystal's structure and ground state.", "r²SCAN can choose the wrong magnetic order, or give one to a crystal that really has none."], "caution": "Some of these results are doubtful; see the notes after them.", "values": {"gap_slope_with_pressure_meV_per_GPa": -4.8, "gap_slope_with_log_volume_eV": 0.27, "least_direct_gap_slope_with_log_volume_eV": 1.38, "log_moment_slope_with_log_volume": 0.28, "hydrostatic_bulk_modulus_GPa": 56.3}, "structure": {"cell": {"a": 19.435, "b": 3.501, "c": 12.006, "beta": 122.22}, "sites": [["Tl", "4i", 0.2372, 0, 0.3238], ["Cr", "2a", 0, 0, 0], ["Cr", "2c", 0, 0, 0.5], ["Cr", "4i", 0.3364, 0, 0.1122], ["Cr", "4i", 0.4866, 0, 0.7273], ["S", "4i", 0.0763, 0, 0.8933], ["S", "4i", 0.0911, 0, 0.4179], ["S", "4i", 0.2443, 0, 0.8818], ["S", "4i", 0.4204, 0, 0.8462], ["S", "4i", 0.422, 0, 0.3505]], "relaxed_in": "r²SCAN", "starting_structure": "a calculated one from the Materials Project"}, "ground_state": {"method": "r²SCAN", "program": "dft", "energy_above_hull_meV_per_atom": 0, "band_gap_eV": 0.79, "band_gap_with_spin_orbit_eV": 0.74, "magnetic_order": "ferrimagnetic", "kind_of_order_is_decided_in_this_method": false}, "notes_on_the_results": {"notes": ["With 2% less and more volume (steps of 0.02 in ln V), and the shape and atoms relaxed, in the same magnetic order, the pressure changes by +1.19 and −1.06 GPa, which is a bulk modulus of 56.3 GPa. Each 1% of volume changes a by 0.50%, b by 0.23% and c by 0.31%, and the angles too.", "The r²SCAN gap changes by −7 meV when squeezed and by +4 meV when stretched, so dE/d ln V is 0.27 eV and dE/dP is −4.8 meV per GPa.", "The least direct gap changes by −31 meV when squeezed and by +25 meV when stretched, so its dE/d ln V is 1.38 eV and its dE/dP is −24.5 meV per GPa.", "The integral of the spin density's size, which is 1.09 μB per atom, changes by −0.57% when squeezed and by +0.55% when stretched, so d ln m/d ln V is 0.28.", "A slope of under 1 eV in the volume is within the method's error, so even its sign is unsure.", "The remaining notes are on the crystal's structure and ground state.", "The magnetic order is undecided, since the lowest states are too close to rank with confidence.", "Against the structure on which the magnetic orders were first compared, the lowest one's relaxation shifts atoms by up to 0.09 Å.", "Without a U, the gap in r²SCAN of a compound with moments on an open d shell can be several times too narrow."]}, "run_times": {"this_property": ["r²SCAN relaxation in a fixed cell, 9 runs (18 atoms, 135 k-points, spin-polarised): from 21 s (1 step) to 49 s (5 steps) on 16 vCPUs (AMD EPYC), summing to 5.2 min.", "r²SCAN single point with band energies, 3 runs (18 atoms, 135 k-points, bands at 64 k-points, spin-polarised): 22 to 31 s each on 16 vCPUs (AMD EPYC), summing to 76 s.", "Together these used 1.7 vCPU-hours."]}}